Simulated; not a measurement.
{"formula": "Y6AuC3", "space_group": "P2_1/m", "property": "orbital make-up of the electronic states", "method": {"name": "r²SCAN, with Löwdin's projections of the states", "program": "our DFT code", "known_error": "In our tests on 61 crystals, our DFT code and VASP agreed within 0.05 eV on a centre and 1 point on a share nine times in ten, but another choice of orbitals often changes a share by 10 to 60% of itself, and typically moves a centre by 0.1 eV, or by 0.3 for an early metal's d and 0.7 for a metal's p."}, "notes": ["Our DFT code projects the states on free atoms' orbitals, made orthogonal by Löwdin's method, and our own script averages over energy, so counts and shares are approximate.", "A shell's centre is the mean energy of the middle 80% of its filled states, over all its element's atoms, and its marks are the means around their 10% and 90% points. Its count includes its share of the bonds, so a formally empty shell has one too.", "Energies are from the Fermi level, and states are counted down to −12 eV, or −17 for Y 4d and C 2p. A shell may have gaps between its marks, so its centre is a mean and needn't be a level. Weight in a distant band can pull a mark far out, and the centre too.", "Densities of states are of both spins, and are converged to about 5%, except beside narrow peaks and in dips. Those at the Fermi level are averaged over about 0.1 eV, so beside a steep edge they take in its tail.", "The rest of the states lies in shells that aren't named, such as most elements' outer s, or in no orbital, as between the atoms. Most metals' empty p shells aren't projected on, so their neighbours' counts and shares take in part of that weight.", "The d shell of Y is wide enough to take in part of the neighbours' states, so its weight in the filled states and at the Fermi level can be too high.", "These states are calculated without spin–orbit coupling, which would split Au 5d."], "caution": "The crystal's structure or ground state is in some doubt; see the notes after the results.", "values": {"filled_shells": {"Y 4d": {"electrons_per_atom": 1.9, "centre_eV": null, "lower_mark_eV": null, "upper_mark_eV": -0.3}, "Au 5d": {"electrons_per_atom": 9.6, "centre_eV": -4.84, "lower_mark_eV": -5.1, "upper_mark_eV": -4.3}, "C 2p": {"electrons_per_atom": 3.4, "centre_eV": -1.99, "lower_mark_eV": -3.1, "upper_mark_eV": -1.2}}, "states_at_the_fermi_level_per_eV_per_atom": 0.54, "mean_states_per_eV_per_atom_in_ranges_from_the_fermi_level": {"−1.5 to 0 eV": 0.51, "−0.3 to 0 eV": 0.43, "0 to 0.3 eV": 0.64, "0 to 1.5 eV": 0.63}, "shares_at_the_fermi_level_percent": {"Y 4d": 76, "C 2p": 6, "Au 5d": 1, "the rest": 17}, "states_at_the_fermi_level_per_eV_per_atom_of_its_element": {"Y 4d": 0.67, "Au 5d": 0.053, "C 2p": 0.11}}, "structure": {"cell": {"a": 10.849, "b": 3.654, "c": 11.392, "beta": 108.92}, "sites": [["Y", "2e", 0.0368, 0.25, 0.376], ["Y", "2e", 0.2543, 0.25, 0.6705], ["Y", "2e", 0.4422, 0.25, 0.2341], ["Y", "2e", 0.639, 0.25, 0.0525], ["Y", "2e", 0.6799, 0.25, 0.5674], ["Y", "2e", 0.8615, 0.25, 0.8687], ["Au", "2e", 0.1339, 0.25, 0.8912], ["C", "2e", 0.2363, 0.25, 0.2859], ["C", "2e", 0.4647, 0.25, 0.8532], ["C", "2e", 0.8464, 0.25, 0.467]], "relaxed_in": "r²SCAN", "starting_structure": "a calculated one from the Alexandria database"}, "ground_state": {"method": "r²SCAN", "program": "our DFT code", "energy_above_hull_meV_per_atom": 50, "magnetic_order": "ferromagnetic"}, "notes_on_the_results": {"notes": ["Part of Y 4d lies far down, among the s bands, which pull its lower mark down to −7.3 eV, and can pull its centre too, which comes out at −2.14 eV, so neither is given as a value.", "Within 1.5 eV of the Fermi level the density of states, per eV and atom and averaged over about 0.1 eV, is highest (1.21) at the lower end of that range. Within 1.5 eV of the Fermi level it is lowest (0.15) at −1.05 eV.", "The remaining notes are on the crystal's structure and ground state.", "DFT often gives a metal weak moments that the real one lacks, so this one's may not be real."]}, "run_times": {"this_property": ["Our DFT code, r²SCAN single point with density of states (20 atoms, 160 k-points, 756-point k-mesh for the density of states, spin-polarised): 2.8 min on 16 vCPUs (AMD EPYC)."]}}